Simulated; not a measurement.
{"formula": "BiBO3", "space_group": "P2_1/c", "property": "doping limits", "method": {"name": "r²SCAN supercells of the charged native defects, at one k-point, corrected for their size, and set against HSE06's band edges", "program": "VASP 6.6.1, with our DFT code for the band edges and the permittivity, and pydefect 0.10.1 for the correction", "known_error": "Where two crystals' limits differed by 0.75 eV or more, the one with the lower value had reached the higher measured carrier density in 26 of 26 p-type pairs, mostly against three oxides, and 36 of 47 n-type ones, and in wide gaps the limits can be too hopeful by 0.7 eV or more."}, "notes": ["The limits are from vacancies of Bi, B and O; the vacancy of a whole BO₃ ion; interstitial Bi, B and O; the antisites O on B, O on Bi, B on O and Bi on O. Net charges are in brackets, with any spin. With its electrons paired, each is taken at its usual charges, or, if it has none, at growing charges of both signs, up to one that is too great for it, and beyond 4 only as far as its ions' full charges lead. Unpaired electrons are tried where one of those states has a level for them. A listed state needn't be the defect's stable one anywhere in the gap, and at a high charge may include carriers that the host traps beside it. No molecular ion was calculated as an interstitial. The supercell has 80 atoms, and its images lie 10.1 Å apart. There, at one mean-value k-point, away from Γ, VASP relaxed 102 defect structures with PBEsol, and then, with r²SCAN, each defect's best at each charge that it held. A relaxation stops, often at its first step in the second functional, once it is predicted to gain under 4 meV more in the first or 8 meV in the second, and that gain is counted. One that runs out of steps may have up to 50 meV left. The size correction (after Kumagai and Oba) uses a static permittivity of 12 to 24 by axis.", "A limit is the Fermi level at which the first of these native defects costs nothing, and says nothing of whether a dopant dissolves or is shallow.", "The remaining notes are on the crystal's structure and ground state.", "With spin–orbit coupling a gap in r²SCAN is usually too narrow, so it needn't be nearer the real one than the gap without."], "values": {"host_band_gap_eV": 4.43, "p_type_limit_above_valence_band_eV": 0.81, "n_type_limit_below_conduction_band_eV": null, "growth_for_these_limits": "the best for each doping"}, "structure": {"cell": {"a": 6.616, "b": 5.052, "c": 8.321, "beta": 109.25}, "sites": [["Bi", "4e", 0.2414, 0.2395, 0.1237], ["B", "4e", 0.2895, 0.7472, 0.8878], ["O", "4e", 0.1651, 0.6229, 0.4663], ["O", "4e", 0.2614, 0.0223, 0.363], ["O", "4e", 0.4296, 0.615, 0.3281]], "relaxed_in": "r²SCAN", "starting_structure": "a measured one from the Crystallography Open Database"}, "ground_state": {"method": "r²SCAN", "program": "our DFT code", "energy_above_hull_meV_per_atom": 0, "magnetic_order": "none"}, "notes_on_the_results": {"notes": ["Aligned by the mean electrostatic potential, HSE06's valence-band top lies 0.51 eV below r²SCAN's, and its conduction-band bottom 0.25 eV above r²SCAN's, whose gap is 3.67 eV with the supercell's settings. These values leave out spin–orbit coupling, which narrows the ground state's gap by 0.46 eV. The chemical potentials are bounded by the crystal's competing phases, calculated in our DFT code with r²SCAN at 0 K, and by O₂ at 1000 K and 1 bar, with free energies from CODATA and the NIST-JANAF tables. Any lower form of its own formula is ignored.", "p-type limit: 0.81 eV, counted from the valence-band top into the gap. With the Fermi level there, the O vacancy (2+) costs nothing. This is in the growth that favours p-type doping most, with chemical potentials, counted from the elements at 0 K, of −1.66 eV for Bi, −4.97 eV for B and −1.10 eV for O, in equilibrium with O₂ gas at 1000 K and 1 bar, solid Bi₄O₃(BO₃)₂ from the Materials Project and solid Bi₃B₅O₁₂ from the Materials Project.", "In that growth, with the Fermi level at the valence-band top, the formation energies, in the order in which the donors would pin it, are −1.62 eV for the O vacancy (2+), −2.16 eV for the BO₃ vacancy (3+), −1.08 eV for interstitial B (3+), 0.25 eV for the BO₃ vacancy (2+, spin 1/2), 0.45 eV for interstitial Bi (3+), 1.17 eV for Bi on O (5+), 1.51 eV for Bi on O (4+, spin 1/2), 1.79 eV for B on O (4+, spin 1/2), 1.73 eV for Bi on O (3+), 1.16 eV for interstitial B (2+, spin 1/2), 2.75 eV for B on O (3+), 2.30 eV for interstitial Bi (2+, spin 1/2), 1.19 eV for the O vacancy (+, spin 1/2), 4.08 eV for Bi on O (2+, spin 1/2), 4.79 eV for B on O (2+, spin 1/2), 4.77 eV for O on B (+), 6.23 eV for Bi on O (+), 6.77 eV for B on O (+) and 7.67 eV for O on Bi (+). For B on O (5+), a lower form of Bi on O (3+) and a lower form of Bi on O (5+) there is only a rough estimate from PBEsol, by which each would pin the Fermi level later. Around the O vacancy (2+), one B atom nearby moves 1.2 Å away from the site, and then has 3 O at 1.34 to 1.45 Å.", "n-type limit: not settled, since the whole cell rearranged around O on B (5−), which might pin first. The structures that did settle put it at 1.64 eV or more, counted from the conduction-band bottom into the gap. With the Fermi level at that value, interstitial O (2−) costs nothing. This is with chemical potentials, counted from the elements at 0 K, of 0.00 eV for Bi, −3.31 eV for B and −2.20 eV for O, in equilibrium with elemental Bi, solid Bi₄O₃(BO₃)₂ from the Materials Project and solid Bi₃B₅O₁₂ from the Materials Project.", "In that growth, with the Fermi level at the conduction-band bottom, the formation energies, in the order in which the acceptors would pin it, are −3.28 eV for interstitial O (2−), −3.93 eV for the Bi vacancy (3−), −3.71 eV for the B vacancy (3−), −6.08 eV for O on Bi (5−), −3.38 eV for O on Bi (4−, spin 1/2), −0.78 eV for O on B (3−), −0.38 eV for the B vacancy (2−, spin 1/2), −0.45 eV for O on Bi (3−), 2.48 eV for B on O (3−), 2.01 eV for O on B (2−, spin 1/2), 2.86 eV for O on Bi (2−, spin 1/2), 4.53 eV for B on O (2−, spin 1/2), 3.83 eV for Bi on O (−), 4.87 eV for O on B (−), 5.48 eV for B on O (−) and 5.94 eV for O on Bi (−). For a lower form of Bi on O (−) and Bi on O (3−) there is only a rough estimate from PBEsol, by which each would pin the Fermi level later. Interstitial O (2−) has 1 B at 1.47 Å.", "HSE06 often falls short in a gap this wide. DD-RSH-CAM, a hybrid whose exact exchange follows the crystal's screening in r²SCAN, puts the band edges 5.4 eV apart, by our DFT code and without spin–orbit coupling. In oxides that is often 0.5 eV or more too wide. With its edges in place of HSE06's, the same defects would give a p-type limit of 1.47 eV. In our tests on four oxides and nitrides, published n-type limits lay within about 0.2 eV of DD-RSH-CAM's, and three p-type ones between the two hybrids'.", "Interstitial Bi (5+), interstitial Bi (4+), O on B (3+), O on B (2+), O on Bi (3+) and O on Bi (2+) are left out, since each doesn't hold that charge here, and takes electrons from the valence band or from distant atoms. Whether a defect holds a charge was tested only in PBEsol or r²SCAN, so a state that is left out might be held with the Fermi level between r²SCAN's band edge and HSE06's. A hole or an electron in a wide orbital that is made of a band's own states is taken to move with that band's edge from r²SCAN to HSE06. The formation energies above include that change, which is 1.02 eV for O on Bi (+).", "The remaining notes are on the crystal's structure and ground state.", "Without spin–orbit coupling, a wide gap in r²SCAN of an oxide of Bi is typically within about 10% of the measured edge of absorption."]}, "run_times": {"this_property": ["Our DFT code, r²SCAN single point, 2 runs (20 atoms): 7 s (36 k-points) and 19 s (150 k-points) on 4 vCPUs.", "Our DFT code, HSE06 single point with band energies (20 atoms, 24 k-points, bands at 3 k-points): 1.8 min on 16 vCPUs (Intel Xeon).", "Our DFT code, r²SCAN single point with band energies (20 atoms, 72 k-points, bands at 4 k-points): 21 s on 4 vCPUs (AMD EPYC).", "Our DFT code, r²SCAN DFPT Γ-point phonons, permittivity and Born charges with their ground state (20 atoms, 36 k-points, further k-points of its own for the field's response): 41 s on 16 vCPUs (AMD EPYC).", "pydefect, finite-size charge corrections, 138 runs: 2 to 4 s each on 4 vCPUs (AMD EPYC), summing to 6.2 min.", "Our DFT code, r²SCAN DFPT permittivity and Born charges with their ground state (20 atoms, 36 k-points, further k-points of its own for the field's response): 17 s on 16 vCPUs (AMD EPYC).", "Our DFT code, RPA@r²SCAN dielectric matrix at one q-point with its ground state (20 atoms, 2 k-points, 1,095 empty bands, 150 eV screening cutoff): 17 s on 16 vCPUs (AMD EPYC).", "Our DFT code, DD-RSH-CAM single point (20 atoms, 24 k-points): 59 s on 16 vCPUs (AMD EPYC).", "Our DFT code, DD-RSH-CAM's screened stand-in single point with band energies (20 atoms, 24 k-points, bands at 3 k-points): 43 s on 16 vCPUs (AMD EPYC).", "Its runs, timed or not, include those on the perfect crystal, and any on an element, but not those behind its hull of competing phases."]}}